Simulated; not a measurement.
{"formula": "Li4CoSiO6", "space_group": "C2", "property": "electric field gradients and quadrupole couplings", "method": {"name": "r²SCAN+U (U = 2.3 eV on Co)", "program": "dft", "known_error": "In our tests on 74 crystals, none a known magnet or with a U, 83 quadrupole couplings lay typically 10% from the measured ones, but small ones can be far off, and in four salts with nearly degenerate d orbitals Fe's Mössbauer splittings were mostly 1.6 to 3 times too large."}, "notes": ["The gradients are for atoms at rest. Vzz is the tensor's principal value of largest size. A coupling is the size of eQVzz/h, for the isotope's tabulated quadrupole moment Q (Stone, IAEA, INDC(NDS)-0833, 2021). A site's number counts its element's sites in the structure's order.", "The gradients are those of the magnetic state, whose order, uneven filling of the orbitals or slight distortion can give a site a gradient or an asymmetry that the structure's symmetry forbids. Where it makes a site's atoms differ, the largest is given. An NQR line leaves out the hyperfine field of that order, which would split it.", "The remaining notes are on the crystal's structure and ground state.", "In our tests on oxides, the gap in r²SCAN with a U missed measured ones by 0.5 eV on average, and was about as often too wide as too narrow.", "r²SCAN+U can choose the wrong magnetic order, or give one to a crystal that really has none."], "caution": "Some of these results are doubtful; see the notes after them.", "structure": {"cell": {"a": 4.815, "b": 8.271, "c": 4.954, "beta": 109.55}, "sites": [["Li", "2a", 0, 0, 0], ["Li", "2a", 0, 0.3205, 0], ["Li", "2a", 0, 0.647, 0], ["Li", "2b", 0, 0.1558, 0.5], ["Co", "2b", 0, 0.4875, 0.5], ["Si", "2b", 0, 0.8254, 0.5], ["O", "4c", 0.2088, 0.6649, 0.7186], ["O", "4c", 0.2364, 0.8377, 0.285], ["O", "4c", 0.2428, 0.9722, 0.7197]], "relaxed_in": "r²SCAN+U (U = 2.3 eV on Co)", "starting_structure": "a calculated one from the Open Quantum Materials Database"}, "values": {"sites": {"Li1": {"Vzz_1e21_V_per_m2": 0.052, "asymmetry": 0.51, "isotope": "7Li", "quadrupole_coupling_size_MHz": 0.051, "highest_NQR_line_MHz": 0.026}, "Li2": {"Vzz_1e21_V_per_m2": 0.129, "asymmetry": 0.72, "isotope": "7Li", "quadrupole_coupling_size_MHz": 0.125, "highest_NQR_line_MHz": 0.067}, "Li3": {"Vzz_1e21_V_per_m2": -0.16, "asymmetry": 0.05, "isotope": "7Li", "quadrupole_coupling_size_MHz": 0.154, "highest_NQR_line_MHz": 0.077}, "Li4": {"Vzz_1e21_V_per_m2": -0.013, "asymmetry": 0.97, "isotope": "7Li", "quadrupole_coupling_size_MHz": 0.012, "highest_NQR_line_MHz": 0.007}, "Co": {"Vzz_1e21_V_per_m2": -17.1, "asymmetry": 0.2, "Vzz_axis": "at 86° to its shortest bond (to O)", "isotope": "59Co", "quadrupole_coupling_size_MHz": 174, "highest_NQR_line_MHz": 37.1}, "Si": {"Vzz_1e21_V_per_m2": 0.69, "asymmetry": 0.05}, "O1": {"Vzz_1e21_V_per_m2": -8.37, "asymmetry": 0.88, "isotope": "17O", "quadrupole_coupling_size_MHz": 5.18, "highest_NQR_line_MHz": 1.4}, "O2": {"Vzz_1e21_V_per_m2": 8.02, "asymmetry": 0.61, "isotope": "17O", "quadrupole_coupling_size_MHz": 4.97, "highest_NQR_line_MHz": 1.4}, "O3": {"Vzz_1e21_V_per_m2": -8.02, "asymmetry": 0.9, "isotope": "17O", "quadrupole_coupling_size_MHz": 4.96, "highest_NQR_line_MHz": 1.33}}}, "ground_state": {"method": "r²SCAN+U", "program": "dft", "energy_above_hull_meV_per_atom": 32, "magnetic_order": "ferromagnetic", "kind_of_order_is_decided_in_this_method": false}, "notes_on_the_results": {"notes": ["By Löwdin's projections, Co's d orbitals hold 7.11 electrons, and dxy + dx²−y² − (dxz + dyz)/2 − dz² is −0.61, with z along the axis of Vzz. These counts move charge from anions to cations, so they compare only between sites with like neighbours, and to about 0.03 electron. A positive imbalance makes Vzz more positive, but uneven p orbitals, which aren't counted, often outweigh it.", "Where the asymmetry is near 1, Vzz's sign and axis say little.", "The remaining notes are on the crystal's structure and ground state.", "The magnetic order is undecided, since the lowest states are too close to rank with confidence.", "The gap depends on the order: in r²SCAN+U and on the same k-points, another state, with opposed spins and no net moment, has a gap that is 0.11 eV wider.", "The electrons with a U may settle in several states, and this is the lowest that a search found in this cell."]}, "run_times": {"this_property": ["r²SCAN+U single point with electric field gradients (12 atoms, 8×8×8 k-mesh, spin-polarised): 43 s on 16 vCPUs (Intel Xeon).", "r²SCAN+U single point (12 atoms, 8×8×8 k-mesh, spin-polarised): 35 s on 16 vCPUs (Intel Xeon).", "Together these used 21 vCPU-minutes."]}}